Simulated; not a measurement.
{"formula": "RbHTeOF4", "space_group": "C2/c", "property": "relaxed structure and formation energy", "method": {"name": "r²SCAN", "program": "dft", "known_error": "On oxides and halides in our tests, it missed measured formation enthalpies by 0.07 eV per atom and volumes by 1% on average. Its competing phases and elements may have used one too. Put on one zero, their energies agreed within 0.13 meV per atom in nine of ten, but about one magnetic run in fifty ended in another state."}, "notes": ["The values with spin–orbit coupling rest on a further run, with no atom moved. All the others leave it out.", "The hull is built from a list of measured and predicted phases of these elements, in the same method. Most of those were relaxed by a learned potential and then loosely by DFT, which in a few left the potential's cell as it was.", "A label such as F1 counts that element's sites, in the structure's order.", "The gap of a halide in r²SCAN is typically 25 to 35% too narrow, by our tests."], "structure": {"cell": {"a": 15.815, "b": 4.864, "c": 13.723, "beta": 93.59}, "sites": [["Rb", "8f", 0.1499, 0.1062, 0.3694], ["H", "8f", 0.1814, 0.1399, 0.1274], ["Te", "8f", 0.0876, 0.4673, 0.6227], ["O", "8f", 0.1872, 0.3241, 0.1565], ["F", "8f", 0.0287, 0.1812, 0.1468], ["F", "8f", 0.1008, 0.3785, 0.7657], ["F", "8f", 0.1006, 0.3921, 0.9862], ["F", "8f", 0.1786, 0.1822, 0.5896]], "relaxed_in": "r²SCAN", "before_relaxation": {"source": "a calculated one from the Materials Project", "space_group": "Cc", "cell": {"a": 16.108, "b": 4.983, "c": 14.076, "beta": 94.31}, "sites": [["Rb", "4a", 0, 0.0823, 0], ["Rb", "4a", 0.206, 0.4043, 0.2635], ["H", "4a", 0.0356, 0.128, 0.757], ["H", "4a", 0.1697, 0.3775, 0.5048], ["Te", "4a", 0.2614, 0.017, 0.0049], ["Te", "4a", 0.4438, 0.021, 0.747], ["O", "4a", 0.0434, 0.3171, 0.7808], ["O", "4a", 0.1617, 0.1922, 0.478], ["F", "4a", 0.0323, 0.1845, 0.2177], ["F", "4a", 0.1719, 0.3049, 0.0346], ["F", "4a", 0.2445, 0.1112, 0.8642], ["F", "4a", 0.2577, 0.1235, 0.6413], ["F", "4a", 0.3225, 0.3199, 0.4731], ["F", "4a", 0.3841, 0.3302, 0.2615], ["F", "4a", 0.4522, 0.0983, 0.8897], ["F", "4a", 0.4536, 0.092, 0.1084]]}}, "values": {"formation_energy_eV_per_atom": -2.187, "energy_above_hull_meV_per_atom": 0, "cohesive_energy_eV_per_atom": 3.65, "band_gap_eV": 5.67, "gap_is_direct": false, "least_direct_gap_eV": 5.89, "density_g_per_cm3": 3.86, "volume_Å3_per_atom": 16.46, "magnetic_order": "none", "formation_energy_with_spin_orbit_eV_per_atom": -2.178, "band_gap_with_spin_orbit_eV": 5.6, "least_direct_gap_with_spin_orbit_eV": 5.79, "dimensions_of_bonding": 3, "is_polar": false, "nearest_neighbours_Å": {"H–O": 0.98, "H–F": 1.65, "Te–O": 1.91, "Te–F": 1.98, "Rb–F": 2.84}, "neighbours": {"Rb": "7 F at 2.84 to 3.05 Å and 2 O at 2.96 and 3.20 Å [1 more F at 3.52 Å]", "H": "1 O at 0.98 Å, facing 1 F at 1.65 Å (O–H···F 173°)", "Te": "1 O at 1.91 Å and 4 F at 1.98 to 2.07 Å", "O": "1 H at 0.98 Å, 1 Te at 1.91 Å and 2 Rb at 2.96 and 3.20 Å", "F1": "1 Te at 1.98 Å and 1 Rb at 2.84 Å", "F2 and F3": "1 Te at 2.01 to 2.02 Å and 2 Rb at 2.84 to 3.05 Å", "F4": "1 H at 1.65 Å (bonded to another atom), 1 Te at 2.07 Å and 2 Rb at 2.92 and 3.05 Å"}, "lowest_mixture_of_other_formulas": [{"formula": "RbTeF5", "space_group": "Pnma", "share_of_atoms": 0.438, "formation_energy_eV_per_atom": -2.576, "structure_is_from": "the Materials Project"}, {"formula": "RbTeOF3", "space_group": "P4_2/n", "share_of_atoms": 0.375, "formation_energy_eV_per_atom": -2.288, "structure_is_by_analogy": true}, {"formula": "H2O", "space_group": "Cmc2_1", "share_of_atoms": 0.188, "formation_energy_eV_per_atom": -1.045, "structure_is_from": "the Materials Project"}], "energy_above_that_mixture_meV_per_atom": -6}, "notes_on_the_results": {"notes": ["DFT reaches this structure both by itself and after a learned potential has taken the relaxation's first steps. No distortion of lower symmetry was looked for, except any that an order of spins or orbitals brings, so the crystal may be unstable against one.", "The crystal's relaxation began in space group Cc with 32 atoms in the primitive cell, and ended within 0.03 Å of the higher symmetry of space group C2/c.", "The formation energy is relative to bcc Rb, H₂ molecules, trigonal Te, O₂ molecules and F₂ molecules.", "No other structure of this formula was found to lie lower.", "No moments survive from a start with parallel spins.", "The band gap is indirect, from a point near k = (0.52, 0.5, −0.17) to a point near k = (1, 0, −0.33). The least direct gap lies at the zone-boundary point k = (0.5, 0.5, 0). Here k is in the reciprocal axes of the conventional cell."]}, "run_times": {"relaxation_and_ground_state": ["The learned potential PET-MAD, first guess at the structure, which DFT may not use (32 atoms): 24 s on 4 vCPUs (AMD EPYC).", "r²SCAN single point, 2 runs (32 atoms, spin-polarised): 22 s (25 k-points) and 27 s (24 k-points) on 16 vCPUs (AMD EPYC).", "r²SCAN single point (32 atoms, 15 k-points): 19 s on 4 vCPUs (AMD EPYC).", "r²SCAN relaxation, 4 runs (32 atoms): from 24 s (15 k-points, 9 steps) to 29 s (80 k-points, 2 steps) on 16 vCPUs (AMD EPYC), summing to 1.8 min.", "r²SCAN single point with band energies, 3 runs (32 atoms, 24 k-points): from 20 s (bands at 25 k-points) to 23 s (bands at 35 k-points) on 16 vCPUs (AMD EPYC), summing to 65 s.", "r²SCAN+SOC single point with band energies (32 atoms, 15 k-points, bands at 14 k-points): 38 s on 16 vCPUs (AMD EPYC).", "Together these used 72 vCPU-minutes."]}}